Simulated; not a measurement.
{"formula": "Rb3LiCr2Br9", "space_group": "P-3m1", "property": "electric field gradients and quadrupole couplings", "method": {"name": "r²SCAN+U+rVV10 (U = 1 eV on Cr)", "program": "dft", "known_error": "In our tests on 74 crystals, none a known magnet or with a U, 83 quadrupole couplings lay typically 10% from the measured ones, but small ones can be far off, and in four salts with nearly degenerate d orbitals Fe's Mössbauer splittings were mostly 1.6 to 3 times too large."}, "notes": ["The gradients are for atoms at rest. Vzz is the tensor's principal value of largest size. A coupling is the size of eQVzz/h, for the isotope's tabulated quadrupole moment Q (Stone, IAEA, INDC(NDS)-0833, 2021). A site's number counts its element's sites in the structure's order.", "The remaining notes are on the crystal's structure and ground state.", "In our tests on five chlorides and bromides, the gap in r²SCAN with a U was up to 1.5 eV too narrow.", "r²SCAN+U+rVV10 can choose the wrong magnetic order, or give one to a crystal that really has none."], "caution": "Some of these results are doubtful; see the notes after them.", "values": {"sites": {"Rb1": {"Vzz_1e21_V_per_m2": -0.88, "asymmetry": 0.21, "isotope": "87Rb", "quadrupole_coupling_size_MHz": 2.85, "highest_NQR_line_MHz": 1.43}, "Rb2": {"Vzz_1e21_V_per_m2": 0.47, "asymmetry": 0.91, "isotope": "87Rb", "quadrupole_coupling_size_MHz": 1.52, "highest_NQR_line_MHz": 0.859}, "Li": {"Vzz_1e21_V_per_m2": -0.059, "asymmetry": 0.02, "isotope": "7Li", "quadrupole_coupling_size_MHz": 0.057, "highest_NQR_line_MHz": 0.028}, "Cr": {"Vzz_1e21_V_per_m2": -5.16, "asymmetry": 0.02, "isotope": "53Cr", "quadrupole_coupling_size_MHz": 18.7, "highest_NQR_line_MHz": 9.35}, "Br1": {"Vzz_1e21_V_per_m2": 34.6, "asymmetry": 0.0, "Vzz_axis": "towards a neighbouring Cr", "isotope": "79Br", "quadrupole_coupling_size_MHz": 258, "highest_NQR_line_MHz": 129}, "Br2": {"Vzz_1e21_V_per_m2": 26.2, "asymmetry": 0.04, "Vzz_axis": "along its bonds to Cr and Li", "isotope": "79Br", "quadrupole_coupling_size_MHz": 196, "highest_NQR_line_MHz": 97.9}}}, "structure": {"cell": {"a": 7.382, "c": 9.062}, "sites": [["Rb", "1a", 0, 0, 0], ["Rb", "2d", "1/3", "2/3", 0.3411], ["Li", "1b", 0, 0, 0.5], ["Cr", "2d", "1/3", "2/3", 0.8297], ["Br", "3e", 0.5, 0, 0], ["Br", "6i", 0.1695, 0.8305, 0.674]], "relaxed_in": "r²SCAN+U+rVV10 (U = 1 eV on Cr)", "starting_structure": "a calculated one from the Alexandria database"}, "ground_state": {"method": "r²SCAN+U+rVV10", "program": "dft", "energy_above_hull_meV_per_atom": 35, "magnetic_order": "ferromagnetic", "kind_of_order_is_decided_in_this_method": false}, "notes_on_the_results": {"notes": ["By Löwdin's projections, Br1's p orbital along the axis of Vzz holds 1.65 electrons, and the two across it 1.94 each on average; Br2's p orbital along the axis of Vzz holds 1.71 electrons, and the two across it 1.94 each on average. These counts move charge from anions to cations, so they compare only between sites with like neighbours, and to about 0.03 electron. In our tests such counts followed large changes of a gradient, but not always those of about 10%.", "The gradients are those of the magnetic state, whose order, uneven filling of the orbitals or slight distortion can give a site a gradient or an asymmetry that the structure's symmetry forbids. Where it makes a site's atoms differ, the largest is given. Vzz runs from +31.7 to +34.6 at Br1 and from +20.3 to +26.2 at Br2. An NQR line leaves out the hyperfine field of that order, which would split it.", "Where the asymmetry is near 1, Vzz's sign and axis say little.", "The remaining notes are on the crystal's structure and ground state.", "The magnetic order is undecided, since an order that lay near or below parallel spins in rougher runs has no final run on this structure.", "A distortion to a lower symmetry strains the crystal by up to 0.5% and shifts atoms by up to 0.06 Å, which is averaged out in the structure that is given.", "The electrons with a U may settle in several states, and this is the lowest that a search found in this cell."]}, "run_times": {"this_property": ["r²SCAN+U+rVV10 single point with electric field gradients (30 atoms, 144 k-points, spin-polarised): 7.8 min on 16 vCPUs (Intel Xeon).", "r²SCAN+U+rVV10 single point (30 atoms, 144 k-points, spin-polarised): 10 min on 16 vCPUs (Intel Xeon).", "Together these used 4.8 vCPU-hours."]}}